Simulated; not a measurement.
{"formula": "K4GdNp3O12", "space_group": "C2/m", "property": "Mössbauer parameters", "of": {"nucleus": "237Np"}, "method": {"name": "r²SCAN", "program": "dft", "known_error": "In our tests its isomer shifts missed 6 measured ones by 6 mm/s on average, of a range of 92."}, "notes": ["The parameters are for atoms at rest. They are calculated with harder PAW data than usual. Velocities are for the γ ray of 59.54 keV. They are calculated without the U, on the structure and in the magnetic order that r²SCAN+U gave. The coupling is eQVzz, for the ground level's tabulated quadrupole moment Q of +3886 mb (Stone, IAEA, INDC(NDS)-0833, 2021). A site's number counts its element's sites in the structure's order.", "The isomer shift is against NpAl₂, from the density at the nucleus by a straight line that is fitted to the measured shifts of 6 sites. So few sites, of which only one is in a metal, make the known error itself unsure. The one of Np(VI) was missed by 16 mm/s when it was left out of the fit. We haven't compared this nucleus's calculated couplings with measured ones.", "Spin–orbit coupling is left out, which can move the gradients at and beside Gd and Np. In our tests it moved some heavy elements' by next to nothing, and Bi's in Bi₂Se₃ by over half.", "The gradients are those of the magnetic state, whose order, uneven filling of the orbitals or slight distortion can give a site a gradient or an asymmetry that the structure's symmetry forbids.", "The line was fitted to shifts from −57 to +35 mm/s, so one outside that range may be further off.", "The remaining notes are on the crystal's structure and ground state.", "One compound that might be among its lowest competing phases, GdNp₅O₁₂ (structure by analogy, space group C2/m, with 18 atoms in its primitive cell), went uncalculated, so the energy above the hull may be too low.", "The ground state's moments on neptunium are the spins alone, without the orbital moments that spin–orbit coupling brings. The real moments on neptunium, and their order, may be quite different, or they may vanish.", "With spin–orbit coupling a gap in r²SCAN+U is usually too narrow, so it needn't be nearer the real one than the gap without.", "r²SCAN+U can choose the wrong magnetic order, or give one to a crystal that really has none.", "With a U, an order of the f orbitals can distort a crystal far more than it really does."], "caution": "The crystal's structure or ground state is in some doubt; see the notes after the results.", "structure": {"cell": {"a": 12.087, "b": 8.583, "c": 8.553, "beta": 134.83}, "sites": [["K", "4e", 0.25, 0.25, 0], ["K", "4f", 0.25, 0.25, 0.5], ["Gd", "2a", 0, 0, 0], ["Np", "2b", 0, 0.5, 0], ["Np", "2c", 0, 0, 0.5], ["Np", "2d", 0, 0.5, 0.5], ["O", "4g", 0, 0.2665, 0], ["O", "4h", 0, 0.2611, 0.5], ["O", "4i", 0.0028, 0, 0.2715], ["O", "4i", 0.2589, 0, 0.7659], ["O", "4i", 0.2661, 0, 0.2619], ["O", "4i", 0.4941, 0, 0.7453]], "relaxed_in": "r²SCAN+U (U = 1 eV on Np)", "starting_structure": "a guess, made by putting other elements into another crystal's structure, and relaxing or resizing it with learned potentials"}, "values": {"sites": {"Np1": {"isomer_shift_mm_per_s": -61, "quadrupole_coupling_mm_per_s": null}, "Np2": {"isomer_shift_mm_per_s": -36, "quadrupole_coupling_mm_per_s": null}, "Np3": {"isomer_shift_mm_per_s": -61, "quadrupole_coupling_mm_per_s": null}}, "mean_isomer_shift_mm_per_s": -53}, "ground_state": {"method": "r²SCAN+U", "program": "dft", "energy_above_hull_meV_per_atom": 1, "magnetic_order": "ferrimagnetic", "kind_of_order_is_decided_in_this_method": false}, "notes_on_the_results": {"notes": ["At Np1 the calculation gives a quadrupole coupling eQVzz of +23.07 mm/s, from Vzz = +11.8 along b (towards a neighbouring O) and η = 0.21, with Vzz in 10²¹ V/m².", "At Np2 the calculation gives a quadrupole coupling eQVzz of +28.67 mm/s, from Vzz = +14.7 towards a neighbouring O and η = 0.17, with Vzz in 10²¹ V/m².", "At Np3 the calculation gives a quadrupole coupling eQVzz of +20.79 mm/s, from Vzz = +10.6 towards a neighbouring O and η = 0.08, with Vzz in 10²¹ V/m².", "No quadrupole coupling is given as a value, since the f shell may be partly filled, and this calculation can't be relied on for which of its orbitals are filled.", "No hyperfine field is given, since at Np it usually comes mostly from the 5f electrons' orbital moment, which needs spin–orbit coupling.", "The remaining notes are on the crystal's structure and ground state.", "The crystal's relaxation began in space group Im-3m with 20 atoms in the primitive cell, and didn't keep that symmetry.", "The magnetic order is undecided, since the lowest states are too close to rank with confidence.", "The electrons with a U may settle in several states, and this is the lowest that a search found in this cell."]}, "run_times": {"this_property": ["r²SCAN single point (20 atoms, 3×3×3 k-mesh, spin-polarised): 2.3 min on 4 vCPUs (Intel Xeon).", "r²SCAN single point (20 atoms, 108 k-points, spin-polarised): 1.8 min on 16 vCPUs (Intel Xeon).", "r²SCAN single point with electric field gradients (20 atoms, 108 k-points, spin-polarised, 800 eV cutoff): 3.2 min on 16 vCPUs (Intel Xeon).", "Together these used 88 vCPU-minutes."]}}